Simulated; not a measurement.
{"formula": "KTlGeO4", "space_group": "P2_1/m", "property": "refractive index and optical absorption", "method": {"name": "r²SCAN by independent particles, moved to HSE06's gap, without excitons, local fields, phonons or spin–orbit coupling", "program": "dft", "known_error": "In our tests on 54 crystals with direct gaps over 1.2 eV, it missed the refractive index measured below the gap by 3% on average, while Abbe numbers were about a quarter too high, and absorption near the edge was often only half the measured."}, "notes": ["If p, d or f levels of Tl form a band edge, spin–orbit coupling mixes them, which can brighten a weak or forbidden transition, though not one that parity forbids, and can shrink the spread between polarisations.", "The onsets share the error of HSE06's gap. In our tests on 31 oxides and halides of Zn, Cd, Ga, In, Ge, Sn or Sb, HSE06's gap was nearly always narrower than the measured one, by 0.55 eV on average.", "The remaining notes are on the crystal's structure and ground state.", "The gap in r²SCAN is typically 20 to 30% too narrow, by our tests."], "structure": {"cell": {"a": 5.683, "b": 5.819, "c": 7.245, "beta": 107.6}, "sites": [["K", "2e", 0.1998, 0.25, 0.4363], ["Tl", "2e", 0.2974, 0.25, 0.9552], ["Ge", "2e", 0.7596, 0.25, 0.8377], ["O", "2e", 0.9457, 0.25, 0.6855], ["O", "2e", 0.9725, 0.25, 0.0695], ["O", "4f", 0.4598, 0.5228, 0.1887]], "relaxed_in": "r²SCAN", "starting_structure": "a calculated one from the Alexandria database"}, "values": {"refractive_index_at_long_wavelengths": 1.87, "electronic_permittivity": 3.5, "refractive_index_at_589_nm": 1.95, "refractive_index_at_589_nm_by_polarisation": {"nearly perpendicular to the ab plane": 1.87, "along b": 1.95, "at 8° from a": 2.02}, "birefringence_at_long_wavelengths": 0.125, "birefringence_at_589_nm": 0.144, "abbe_number": null, "onset_of_direct_absorption_at_1_per_μm_eV": 2.7, "onset_above_band_gap_eV": 0.05, "onset_of_direct_absorption_at_10_per_μm_eV": 3.85, "direct_absorption_at_589_nm_per_μm": 0, "efficiency_of_an_ideal_solar_cell_0.5_μm_thick_by_direct_absorption_percent": 8.3}, "ground_state": {"method": "r²SCAN", "program": "dft", "energy_above_hull_meV_per_atom": 66, "magnetic_order": "none"}, "notes_on_the_results": {"notes": ["Every transition is moved up by 1.02 eV, which makes the least direct gap 2.65 eV, as in HSE06. That is also its band gap.", "The transition across r²SCAN's least direct gap, at Γ, is weak: its Kane energy 2|p|²/m is 0.61 eV, as a mean over polarisations. The first transition at that point whose mean Kane energy is 1 eV or more lies 1.17 eV higher.", "Some polarisation reaches 1 per μm at 2.65 eV, and at 3.45 eV all of them do, a spread of 0.80 eV. The first polarisation lies along b and the last at 30° from a, 90° apart.", "Up to 10 eV, the mean ε₂, smoothed by 0.1 eV, has peaks of 2.2 at 4.9 eV, 1.9 at 6.4 eV, 2.3 at 8.4 eV and 2.8 at 9.2 eV.", "The mean index rises by 0.0862 from 656 to 486 nm, for an Abbe number of 11.0, which doesn't count, since the crystal absorbs at or near those wavelengths.", "Sunlight (AM1.5G) offers 4.5 mA/cm² above the band gap of 2.65 eV, of which a film 500 nm thick on a mirror, with no reflection at its front, absorbs 3.8. With only the radiative loss of a perfect absorber with that gap, a film's efficiency would be 8.3%."]}, "run_times": {"this_property": ["HSE06 single point with band energies (14 atoms, 40 k-points, bands at 4 k-points): 21 s on 16 vCPUs (Intel Xeon).", "r²SCAN single point with independent-particle optics (14 atoms, 72 k-points, 36-point k-mesh for the optics, 107 bands, k·p interpolation between the k-points): 55 s on 4 vCPUs (Intel Xeon).", "r²SCAN single point with independent-particle optics (14 atoms, 72 k-points, 1 k-point for the optics, 22 empty bands): 26 s on 4 vCPUs (Intel Xeon).", "Together these used 11 vCPU-minutes."]}}